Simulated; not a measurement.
{"material": "amorphous Hf₈₂Si₁₃Zr₅ oxynitride with 44% N", "family": "amorphous high-κ oxides", "design": {"base": "Hf", "second": "Zr", "second_percent": 5, "third": "Si", "third_percent": 13, "fourth": null, "fourth_percent": 0, "nitrogen": 44}, "nominal_atomic_percent": {"Hf": 31.07, "N": 27.33, "O": 34.78, "Si": 4.93, "Zr": 1.89}, "method": "One cell of this glass, which learned potentials quenched from the melt and DFT then relaxed. One cell's values scatter about the glass's. Springs kept the hot anions from pairing. So fast a quench leaves more disorder than a real glass has, and the composition may really crystallise or unmix. VASP then calculated the cells in r²SCAN+rVV10 at one k-point, without spin. A cell counts as relaxed if no force is over 0.15 eV/Å. A learned potential proposes how the ions follow a strain or a field, and directions in which it slides are pinned. That can leave one cell's modulus a fifth too high. The moduli are Voigt's averages, an upper bound. Neighbours are counted within 1.32 times the cation's usual distance to its three nearest anions, and their means are over the cations. The mean bond length averages each kind of bond's median. The formation energy is from the elements' crystals and molecules, whose runs had their own cutoff and k-meshes, with no correction. The electrons' responses are plain r²SCAN's. The spectrum is of independent electrons on a finer mesh, with the empty bands raised by HSE06's shift. Tauc's line is fitted where α is 30,000 to 200,000 per cm, and no gap is given where it ends well below the cells' lowest transitions. The index is at 633 nm, from ε∞ in a finite field, with that spectrum's dispersion.", "check_against_measurements": {"summary": "Against measurements on dense films and bulk glasses of oxides and oxynitrides, this method's mean error, and its root-mean-square error in a change, were: density 1% low and 5% (45 cases); Young's modulus 18% low and 21% (29 cases); index 1% high and 3% (34 cases); dielectric constant κ 3% low and 37% (76 cases); Tauc gap 13% low and 23% (31 cases, and 1 with no value). Over amorphous materials of all sorts, they were 1% high and 2% for 50 bond lengths, and 1% high and 13% for 53 coordination numbers. No formation energy or thermal conductivity was compared.", "properties": {"density": {"bar": "met", "least_change_taken_as_resolved": "12%"}, "Young's modulus": {"bar": "missed, with an error in a change of 21% (23% among films), against a bar of 11% and 64% for predicting no change", "least_change_taken_as_resolved": "26%"}, "refractive index": {"bar": "missed, with an error in a change of 4.1% among films, against a bar of 3.5% and 19% for predicting no change", "least_change_taken_as_resolved": "7%"}, "dielectric constant κ": {"bar": "missed, with an error in a change of 37% (45% among films), against a bar of 15% and 90% for predicting no change", "least_change_taken_as_resolved": "57%"}, "Tauc gap": {"bar": "missed, with an error in a change of 23%, against a bar of 9% and 39% for predicting no change", "least_change_taken_as_resolved": "26%"}, "mean bond length": {"bar": "missed, with an error in a change of 2.7% among films, against a bar of 2% and 22% for predicting no change", "least_change_taken_as_resolved": "4%"}, "mean coordination number": {"bar": "missed, with an error in a change of 13% (15% among films), against a bar of 10% and 69% for predicting no change", "least_change_taken_as_resolved": "17%"}}}, "atoms_in_the_cell": {"Hf": 32, "N": 28, "O": 36, "Si": 5, "Zr": 2}, "density_g_per_cm3": 8.948, "youngs_modulus_gpa": 164.066, "mean_coordination": 5.615, "mean_bond_length_angstrom": 2.095, "formation_energy_ev_per_atom": -2.708, "bulk_modulus_gpa": 153.524, "shear_modulus_gpa": 62.057, "failures": [], "structure_from_the_learned_potential": {"cubic_cell_side_angstrom": 10.936, "positions_angstrom": {"Hf": [[4.419, 3.579, 9.863], [9.942, 2.41, 8.878], [2.668, 0.962, 8.981], [5.481, 4.466, 2.331], [4.363, 4.867, 7.265], [10.492, 3.2, 5.344], [3.828, 9.137, 6.614], [9.444, 7.245, 1.95], [2.446, 2.643, 1.608], [7.483, 4.776, 10.231], [7.216, 3.334, 7.048], [5.987, 9.862, 4.072], [9.597, 7.925, 9.927], [9.299, 8.049, 5.231], [6.532, 6.943, 4.981], [9.454, 5.733, 7.434], [10.507, 1.212, 3.043], [1.635, 5.998, 5.462], [6.891, 7.594, 8.228], [2.719, 6.546, 1.752], [1.483, 9.116, 0.344], [4.513, 0.157, 0.724], [2.683, 0.67, 4.116], [5.163, 1.415, 5.988], [6.358, 10.86, 8.582], [8.542, 0.206, 5.924], [7.793, 10.63, 0.788], [8.371, 4.628, 3.22], [10.889, 4.336, 0.599], [4.172, 8.419, 9.773], [6.397, 7.474, 1.129], [0.906, 9.039, 7.564]], "N": [[9.978, 1.256, 5.065], [8.376, 6.405, 9.23], [7.546, 5.693, 1.385], [3.584, 1.953, 10.873], [1.333, 4.129, 4.833], [2.724, 7.372, 10.815], [0.274, 2.397, 1.135], [6.011, 3.987, 8.641], [8.637, 0.737, 2.323], [7.145, 1.318, 7.238], [2.705, 7.984, 8.166], [8.063, 6.942, 6.561], [2.391, 8.706, 2.108], [2.998, 2.975, 8.242], [9.299, 0.69, 10.417], [6.123, 0.139, 2.217], [8.096, 9.501, 8.86], [3.071, 10.184, 10.297], [10.863, 9.543, 9.338], [8.278, 8.559, 0.786], [0.763, 1.493, 9.576], [5.359, 9.094, 8.087], [3.686, 3.73, 2.939], [7.682, 9.304, 5.139], [6.828, 0.959, 4.665], [4.258, 10.662, 5.119], [10.915, 7.332, 0.424], [0.105, 3.3, 7.36]], "O": [[4.601, 0.77, 7.859], [8.51, 6.611, 3.877], [3.622, 5.094, 5.319], [9.169, 3.684, 10.624], [5.606, 6.374, 6.959], [10.647, 6.426, 5.829], [0.419, 10.755, 1.131], [10.878, 7.038, 8.358], [4.98, 8.213, 5.22], [4.682, 6.295, 1.809], [1.471, 2.105, 3.35], [6.98, 2.973, 2.75], [9.726, 3.168, 3.388], [6.326, 8.072, 3.073], [6.381, 5.188, 4.023], [6.26, 0.532, 10.463], [3.345, 0.752, 2.283], [5.458, 3.461, 6.124], [10.067, 5.302, 2.137], [9.614, 0.654, 7.809], [5.893, 7.046, 9.996], [1.706, 6.58, 3.532], [0.978, 10.635, 4.0], [10.296, 9.402, 6.304], [10.266, 8.433, 3.374], [2.058, 5.256, 7.406], [5.761, 4.004, 0.384], [5.276, 9.13, 0.48], [8.647, 3.999, 8.306], [3.375, 2.299, 5.207], [8.698, 4.211, 5.699], [0.841, 4.494, 9.545], [1.945, 4.689, 1.071], [3.706, 5.353, 9.274], [2.054, 8.273, 5.643], [2.202, 10.553, 7.349]], "Si": [[9.484, 10.531, 9.067], [7.16, 1.321, 3.01], [10.93, 1.04, 0.108], [1.526, 3.794, 8.127], [2.962, 3.765, 4.494]], "Zr": [[1.303, 8.658, 3.732], [1.833, 6.445, 9.272]]}}, "structure_relaxed_by_dft": {"cubic_cell_side_angstrom": 10.913, "positions_angstrom": {"Hf": [[4.402, 3.643, 9.857], [9.918, 2.423, 8.882], [2.689, 1.012, 8.948], [5.489, 4.473, 2.309], [4.344, 4.872, 7.249], [10.541, 3.137, 5.317], [3.809, 9.099, 6.595], [9.332, 7.083, 1.966], [2.385, 2.664, 1.581], [7.472, 4.764, 10.204], [7.204, 3.33, 7.006], [5.96, 9.833, 4.068], [9.559, 7.828, 9.942], [9.264, 7.994, 5.2], [6.49, 6.929, 4.953], [9.446, 5.693, 7.408], [10.499, 1.159, 3.016], [1.639, 6.008, 5.456], [6.875, 7.585, 8.169], [2.729, 6.557, 1.733], [1.575, 9.273, 0.29], [4.551, 0.234, 0.722], [2.683, 0.668, 4.088], [5.146, 1.417, 5.982], [6.359, 10.863, 8.594], [8.576, 0.152, 5.958], [7.76, 10.574, 0.777], [8.348, 4.513, 3.383], [10.83, 4.519, 0.619], [4.19, 8.358, 9.722], [6.375, 7.483, 1.095], [0.893, 9.032, 7.548]], "N": [[10.022, 1.177, 5.103], [8.329, 6.383, 9.16], [7.538, 5.718, 1.368], [3.569, 1.984, 10.831], [1.358, 4.123, 4.826], [2.632, 7.446, 10.793], [0.27, 2.472, 1.138], [5.996, 4.028, 8.605], [8.622, 0.675, 2.335], [7.158, 1.323, 7.231], [2.688, 7.979, 8.148], [8.034, 6.869, 6.532], [2.378, 8.719, 2.091], [3.014, 3.011, 8.189], [9.294, 0.696, 10.43], [6.113, 0.142, 2.208], [8.08, 9.494, 8.865], [3.129, 10.206, 10.279], [10.876, 9.477, 9.414], [8.323, 8.504, 0.766], [0.778, 1.504, 9.559], [5.34, 9.093, 8.06], [3.676, 3.779, 2.893], [7.629, 9.234, 5.158], [6.821, 0.932, 4.676], [4.238, 10.643, 5.13], [10.754, 6.827, 0.355], [0.076, 3.335, 7.349]], "O": [[4.61, 0.8, 7.865], [8.426, 6.57, 3.891], [3.624, 5.103, 5.305], [9.184, 3.713, 10.603], [5.54, 6.427, 6.933], [10.617, 6.383, 5.789], [0.433, 10.807, 1.163], [10.841, 7.047, 8.306], [4.926, 8.203, 5.149], [4.688, 6.302, 1.737], [1.462, 2.108, 3.372], [6.97, 2.951, 2.766], [9.657, 3.029, 3.439], [6.314, 8.064, 3.037], [6.328, 5.159, 4.028], [6.287, 0.641, 10.449], [3.343, 0.801, 2.257], [5.433, 3.459, 6.125], [10.007, 5.172, 2.322], [9.628, 0.624, 7.833], [5.866, 7.032, 9.954], [1.762, 6.569, 3.52], [0.978, 10.593, 3.965], [10.239, 9.364, 6.289], [10.226, 8.321, 3.339], [2.047, 5.279, 7.391], [5.785, 3.973, 0.372], [5.379, 9.19, 0.386], [8.615, 3.97, 8.287], [3.415, 2.302, 5.137], [8.692, 4.168, 5.632], [0.848, 4.478, 9.508], [1.958, 4.711, 1.035], [3.677, 5.41, 9.281], [2.004, 8.254, 5.646], [2.19, 10.547, 7.361]], "Si": [[9.494, 10.493, 9.108], [7.16, 1.292, 3.025], [10.908, 1.123, 0.132], [1.52, 3.809, 8.09], [2.984, 3.78, 4.454]], "Zr": [[1.268, 8.626, 3.709], [1.763, 6.43, 9.285]]}}, "run_times": ["melt and quench on the learned potential PET-MAD-S 1.6 (with VASP's single points, to correct its pressure), 6 runs (100 to 103 atoms): 6,491 to 9,574 s each on 4 vCPUs (AMD EPYC).", "r²SCAN+rVV10 relaxation in VASP, 6 runs (100 to 103 atoms): 356 to 717 s each on 16 vCPUs (AMD EPYC, Intel Xeon).", "r²SCAN response to a field in VASP, 4 runs (100 to 103 atoms): 1,825 to 2,668 s each on 16 vCPUs (AMD EPYC).", "r²SCAN+rVV10 force constants in VASP, 4 runs (100 to 103 atoms): 547 to 1,651 s each on 16 vCPUs (AMD EPYC).", "r²SCAN+rVV10 elastic constants in VASP, 6 runs (100 to 103 atoms): 849 to 1,396 s each on 16 vCPUs (AMD EPYC, Intel Xeon).", "HSE06 levels in VASP, 4 runs (100 to 103 atoms): 181 to 431 s each on 16 vCPUs (AMD EPYC, Intel Xeon).", "r²SCAN optical spectrum in VASP, 4 runs (100 to 103 atoms): 754 to 1,279 s each on 16 vCPUs (AMD EPYC)."]}